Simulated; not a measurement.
{"formula": "RbNa3Cu2P2", "space_group": "Pm", "property": "orbital make-up of the electronic states", "method": {"name": "r²SCAN, with Löwdin's projections of the states", "program": "our DFT code", "known_error": "In our tests on 61 crystals, our DFT code and VASP agreed within 0.05 eV on a centre and 1 point on a share nine times in ten, but another choice of orbitals often changes a share by 10 to 60% of itself, and typically moves a centre by 0.1 eV, or by 0.3 for an early metal's d and 0.7 for a metal's p."}, "notes": ["Our DFT code projects the states on free atoms' orbitals, made orthogonal by Löwdin's method, and our own script averages over energy, so counts and shares are approximate.", "A shell's centre is the mean energy of the middle 80% of its filled states, over all its element's atoms, and its marks are the means around their 10% and 90% points. Its count includes its share of the bonds, so a formally empty shell has one too.", "Energies are from the valence-band top, and states are counted down to −12 eV, or −17 for Rb 4p and P 3p. A shell may have gaps between its marks, so its centre is a mean and needn't be a level. Weight in a distant band can pull a mark far out, and the centre too.", "The shares of the highest filled and the lowest empty state are means over any states that are degenerate with them. Those within 0.3 eV can differ, since a flatter band nearby can outweigh that state.", "These states are calculated without spin–orbit coupling, which would split Rb 4p."], "caution": "Some of these results are doubtful; see the notes after them.", "structure": {"cell": {"a": 5.54, "b": 5.294, "c": 6.28, "beta": 105.9}, "sites": [["Rb", "1a", 0, 0, 0], ["Na", "1a", 0.3613, 0, 0.6753], ["Na", "1b", 0.1046, 0.5, 0.3768], ["Na", "1b", 0.746, 0.5, 0.6713], ["Cu", "2c", 0.5637, 0.2573, 0.1884], ["P", "1a", 0.777, 0, 0.4531], ["P", "1b", 0.3497, 0.5, 0.9108]], "relaxed_in": "r²SCAN", "starting_structure": "a calculated one from the Open Quantum Materials Database"}, "values": {"filled_shells": {"Rb 4p": {"electrons_per_atom": 6.0, "centre_eV": -11.77, "lower_mark_eV": -11.9, "upper_mark_eV": -11.4}, "Cu 3d": {"electrons_per_atom": 9.8, "centre_eV": -2.37, "lower_mark_eV": -3.4, "upper_mark_eV": -1.3}, "P 3p": {"electrons_per_atom": 4.6, "centre_eV": -1.89, "lower_mark_eV": -3.9, "upper_mark_eV": -0.4}}, "shares_within_0.3_eV_of_the_valence_band_top_percent": {"P 3p": 57, "Cu 3d": 31, "the rest": 12}, "shares_within_0.3_eV_of_the_conduction_band_bottom_percent": {"P 3p": 9, "Cu 3d": 5, "the rest": 86}, "shares_of_the_highest_filled_state_percent": {"Cu 3d": 48, "P 3p": 37, "the rest": 14}, "shares_of_the_lowest_empty_state_percent": {"P 3p": 5, "Cu 3d": 4, "the rest": 90}}, "ground_state": {"method": "r²SCAN", "program": "our DFT code", "energy_above_hull_meV_per_atom": 54, "magnetic_order": "none"}, "notes_on_the_results": {"notes": ["The highest energy at which Rb 4p holds most of the states is −11.68 eV, and the next band begins 1.35 eV above that.", "The rest of the states lies in shells that aren't named, such as most elements' outer s, or in no orbital, as between the atoms. At the conduction-band bottom it is so large that the named shells are a poor description. Most metals' empty p shells aren't projected on, so their neighbours' counts and shares take in part of that weight.", "The remaining notes are on the crystal's structure and ground state.", "At its size, the gap in r²SCAN is typically 20 to 40% too narrow, by our tests, and can be under half the real one."]}, "run_times": {"this_property": ["Our DFT code, r²SCAN single point with density of states (8 atoms, 180 k-points, 1,089-point k-mesh for the density of states): 49 s on 16 vCPUs (Intel Xeon)."]}}